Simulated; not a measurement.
{"formula": "Na7O2Br3", "space_group": "I4/mmm", "property": "refractive index and optical absorption", "method": {"name": "r²SCAN by independent particles, moved to HSE06's gap, without excitons, local fields, phonons or spin–orbit coupling", "program": "dft", "known_error": "In our tests on 54 crystals with direct gaps over 1.2 eV, it missed the refractive index measured below the gap by 3% on average, while Abbe numbers were about a quarter too high, and absorption near the edge was often only half the measured."}, "notes": ["The onsets share the error of HSE06's gap. In our tests on 150 semiconductors to which it gave 1 to 4 eV, HSE06 missed the measured gap by 0.3 eV on average, and was up to about 1 eV too narrow in ionic ones.", "The remaining notes are on the crystal's structure and ground state.", "The gap in r²SCAN is typically 20 to 30% too narrow, by our tests."], "values": {"refractive_index_at_long_wavelengths": 1.67, "electronic_permittivity": 2.78, "refractive_index_at_589_nm": 1.71, "birefringence_at_long_wavelengths": 0.001, "birefringence_at_589_nm": 0.0, "abbe_number": 23, "onset_of_direct_absorption_at_1_per_μm_eV": 3.45, "onset_above_band_gap_eV": 0.04, "onset_of_direct_absorption_at_10_per_μm_eV": 5.5, "direct_absorption_at_589_nm_per_μm": 0, "efficiency_of_an_ideal_solar_cell_0.5_μm_thick_by_direct_absorption_percent": 1.4}, "structure": {"cell": {"a": 4.508, "c": 23.898}, "sites": [["Na", "2a", 0, 0, 0], ["Na", "4e", 0, 0, 0.1895], ["Na", "8g", 0, 0.5, 0.0951], ["O", "4e", 0, 0, 0.0953], ["Br", "2b", 0, 0, 0.5], ["Br", "4e", 0, 0, 0.312]], "relaxed_in": "r²SCAN", "starting_structure": "a calculated one, made by putting other elements into a structure from the Materials Project or the Crystallography Open Database and relaxing it with the learned potential PET-OMat"}, "ground_state": {"method": "r²SCAN", "program": "dft", "energy_above_hull_meV_per_atom": 1, "magnetic_order": "none"}, "notes_on_the_results": {"notes": ["Every transition is moved up by 0.77 eV, which makes the least direct gap 3.41 eV, as in HSE06. That is also its band gap.", "The transition across r²SCAN's least direct gap, at Γ, is allowed: its Kane energy 2|p|²/m is 1.73 eV, as a mean over polarisations (2.6 across c and 0.00 along c). That is summed over the 2 transitions within about 0.03 eV of the lowest.", "Some polarisation reaches 1 per μm at 3.43 eV, and at 3.58 eV all of them do, a spread of 0.15 eV. By axis, it is first reached at 3.43 eV across c and 3.58 eV along c.", "Up to 10 eV, the mean ε₂, smoothed by 0.1 eV, has peaks of 2.3 at 7.0 eV, 3.7 at 8.8 eV and 4.1 at 9.7 eV."]}, "run_times": {"this_property": ["HSE06 single point with band energies (12 atoms, 49 k-points, bands at 4 k-points): 13 s on 16 vCPUs (AMD EPYC).", "r²SCAN single point with independent-particle optics (12 atoms, 72 k-points, 95 bands, k·p interpolation between the k-points): 41 s on 4 vCPUs (Intel Xeon).", "r²SCAN single point with independent-particle optics (12 atoms, 72 k-points, 1 k-point for the optics, 23 empty bands): 17 s on 4 vCPUs (Intel Xeon).", "Together these used 7.3 vCPU-minutes."]}}